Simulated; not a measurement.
{"formula": "RbSrCrF6", "space_group": "Imma", "property": "effective masses", "method": {"name": "r²SCAN+U without spin–orbit coupling or phonons, as the bare bands' conductivity masses, averaged over each edge's carriers at 300 K", "program": "The DFT code and BoltzTraP2 26.3.1"}, "notes": ["A carrier's mass is the harmonic mean over directions.", "The distance to the next band is the least at one k-point, among the states within 0.1 eV of the edge.", "A density-of-states mass is that of one band with both spins which would hold as many carriers.", "The moments are held in their order, which a real crystal may have lost at 300 K. Another order, even of nearly the same energy, can halve or double a heavy mass.", "Values are capped at 50 mₑ. A heavier mass is only rough, and the interpolation's noise can make it far too light.", "These masses can depend strongly on the U, and with the same U two codes differed by a quarter in one of our tests. Real carriers in such a crystal may hop as small polarons, which are left out.", "The remaining notes are on the crystal's structure and ground state.", "In our tests on five chlorides and bromides, the gap in r²SCAN with a U was up to 1.5 eV too narrow. We have tested no fluoride, whose gap may be several eV too narrow.", "r²SCAN+U can choose the wrong magnetic order, or give one to a crystal that really has none."], "caution": "Some of these results are doubtful; see the notes after them.", "structure": {"cell": {"a": 7.373, "b": 7.967, "c": 10.11}, "sites": [["Rb", "4e", 0, 0.25, 0.5949], ["Sr", "4a", 0, 0, 0], ["Cr", "4c", 0.25, 0.25, 0.25], ["F", "4e", 0, 0.25, 0.1876], ["F", "4e", 0, 0.25, 0.8756], ["F", "16j", 0.2136, 0.0821, 0.3798]], "relaxed_in": "r²SCAN+U (U = 1 eV on Cr)", "starting_structure": "a calculated one from the Alexandria database"}, "values": {"electron_mass_mₑ": 2.3, "electron_masses_by_direction_mₑ": {"along a": 0.83, "along c": 12, "along b": 19}, "electron_density_of_states_mass_mₑ": 2.6, "effective_density_of_conduction_states_at_300_K_per_cm3": 1.1e+20, "conduction_bottom_at": "Γ", "distance_to_the_next_conduction_band_of_its_spin_eV": 1.12, "distance_to_the_conduction_bottom_of_the_other_spin_eV": 1.31, "hole_mass_mₑ": "over 50", "hole_masses_by_direction_mₑ": {"along b": "over 50", "along c": "over 50", "along a": "over 50"}, "hole_density_of_states_mass_mₑ": 27, "effective_density_of_valence_states_at_300_K_per_cm3": 3.5e+21, "valence_top_at": "Γ", "distance_to_the_next_valence_band_of_its_spin_eV": 0.0, "distance_to_the_valence_top_of_the_other_spin_eV": 1.87}, "ground_state": {"method": "r²SCAN+U", "program": "dft", "energy_above_hull_meV_per_atom": 26, "magnetic_order": "ferromagnetic", "kind_of_order_is_decided_in_this_method": false}, "notes_on_the_results": {"notes": ["Holes, whose edge lies at Γ: 120 mₑ along b, 240 along c and 510 along a, with a harmonic mean of 210. Their density-of-states mass, that of one band with both spins which would hold as many carriers as all their valleys do, is 26.8 mₑ. At the edge's own wavevector, the next band of its spin lies 0.02 eV lower. Among the states within 0.1 eV of the edge, that vertical distance falls to zero. The other spin's edge lies about 1.87 eV lower.", "The remaining notes are on the crystal's structure and ground state.", "The magnetic order is undecided, since the lowest states are too close to rank with confidence.", "The gap depends on the order: in r²SCAN+U and on the same k-points, another state, with opposed spins and no net moment, has a gap that is 0.06 eV wider."], "on_the_method": {"known_error": "We have no test on magnets or on bands as narrow as its holes', whose masses depend strongly on the functional and the U, and whose real carriers often hop as small polarons."}}, "run_times": {"this_property": ["r²SCAN+U single point with band energies, 6 runs (18 atoms, 144 k-points, spin-polarised): from 15 s (bands at 1 k-point) to 69 s (bands at 320 k-points) on 16 vCPUs (Intel Xeon), summing to 4.9 min.", "BoltzTraP2, band interpolation and Boltzmann transport (18 atoms, 7 bands, 492 irreducible k-points): 6 s on 4 vCPUs (AMD EPYC).", "Together these used 79 vCPU-minutes."]}}